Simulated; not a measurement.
{"material": "amorphous Sn₆₅Ga₂₇Zn₈ oxide", "family": "amorphous oxide semiconductors", "design": {"base": "Sn", "second": "Zn", "second_percent": 8, "third": "Ga", "third_percent": 27, "fourth": null, "fourth_percent": 0}, "nominal_atomic_percent": {"Ga": 9.69, "O": 64.09, "Sn": 23.34, "Zn": 2.87}, "method": "One cell of this glass, which learned potentials quenched from the melt and DFT then relaxed. One cell's values scatter about the glass's. Springs kept the hot anions from pairing. So fast a quench leaves more disorder than a real glass has, and the composition may really crystallise or unmix. VASP then calculated the cells in r²SCAN+rVV10 at one k-point, without spin. A cell counts as relaxed if no force is over 0.15 eV/Å. A learned potential proposes how the ions follow a strain or a field, and directions in which it slides are pinned. That can leave one cell's modulus a fifth too high. The moduli are Voigt's averages, an upper bound. Neighbours are counted within 1.32 times the cation's usual distance to its three nearest anions, and their means are over the cations. The mean bond length averages each kind of bond's median. The formation energy is from the elements' crystals and molecules, whose runs had their own cutoff and k-meshes, with no correction. The electrons' responses are plain r²SCAN's. ε∞ is from our DFT code, by perturbation theory on a 3×3×3 mesh, with the cells as VASP had relaxed them. The ions' part of κ is VASP's, with Born charges from a finite field at one k-point. The spectrum is VASP's, of independent electrons on a 3×3×3 mesh, with the empty bands raised by HSE06's shift. Tauc's line is fitted where α is 30,000 to 200,000 per cm, and no gap is given where it ends well below the cells' lowest transitions. The index is at 633 nm, from our DFT code's ε∞, with that spectrum's dispersion.", "check_against_measurements": {"summary": "Against measurements on dense films and bulk glasses of oxides and oxynitrides, this method's mean error, and its root-mean-square error in a change, were: density 1% low and 5% (45 cases); Young's modulus 18% low and 21% (29 cases); index 1% high and 3% (34 cases); dielectric constant κ 3% low and 37% (76 cases); Tauc gap 13% low and 23% (31 cases, and 1 with no value). Over amorphous materials of all sorts, they were 1% high and 2% for 50 bond lengths, and 1% high and 13% for 53 coordination numbers. No formation energy or thermal conductivity was compared. Those cases had ε∞ from VASP's finite field at one k-point, so the index and κ with our DFT code's ε∞ haven't been compared with measurements.", "properties": {"density": {"bar": "met", "least_change_taken_as_resolved": "12%"}, "Young's modulus": {"bar": "missed, with an error in a change of 21% (23% among films), against a bar of 11% and 64% for predicting no change", "least_change_taken_as_resolved": "26%"}, "refractive index": {"bar": "missed, with an error in a change of 4.1% among films, against a bar of 3.5% and 19% for predicting no change", "least_change_taken_as_resolved": "7%"}, "dielectric constant κ": {"bar": "missed, with an error in a change of 37% (45% among films), against a bar of 15% and 90% for predicting no change", "least_change_taken_as_resolved": "57%"}, "mean bond length": {"bar": "missed, with an error in a change of 2.7% among films, against a bar of 2% and 22% for predicting no change", "least_change_taken_as_resolved": "4%"}, "mean coordination number": {"bar": "missed, with an error in a change of 13% (15% among films), against a bar of 10% and 69% for predicting no change", "least_change_taken_as_resolved": "17%"}}}, "atoms_in_the_cell": {"Ga": 10, "O": 64, "Sn": 23, "Zn": 3}, "density_g_per_cm3": 6.146, "youngs_modulus_gpa": 125.191, "mean_coordination": 5.417, "mean_bond_length_angstrom": 2.017, "formation_energy_ev_per_atom": -1.79, "static_dielectric_constant": 12.707, "refractive_index": 2.073, "bulk_modulus_gpa": 104.037, "shear_modulus_gpa": 48.171, "electronic_dielectric_constant": 4.108, "hse06_gap_between_levels_at_gamma_ev": 2.445, "failures": [], "structure_from_the_learned_potential": {"cubic_cell_side_angstrom": 10.814, "positions_angstrom": {"Ga": [[2.93, 7.645, 0.463], [5.223, 4.428, 6.815], [3.115, 2.139, 7.779], [7.028, 9.211, 5.937], [10.629, 1.998, 7.259], [3.454, 10.012, 8.994], [6.768, 2.85, 4.726], [8.691, 0.507, 5.211], [1.144, 1.239, 10.159], [6.486, 8.995, 9.236]], "O": [[10.643, 8.149, 7.341], [2.158, 10.59, 5.374], [8.169, 1.741, 3.951], [0.056, 8.854, 4.692], [8.159, 9.731, 4.482], [1.601, 8.756, 1.792], [2.576, 0.741, 0.467], [7.583, 8.756, 7.77], [3.543, 6.0, 10.27], [2.369, 6.553, 7.423], [9.27, 2.993, 6.595], [2.664, 4.855, 4.111], [7.308, 0.245, 6.478], [3.49, 3.454, 1.453], [5.173, 0.951, 1.109], [7.721, 1.717, 8.964], [10.638, 3.052, 3.971], [8.746, 4.476, 1.71], [8.933, 3.879, 9.827], [7.565, 7.118, 2.702], [9.433, 9.17, 2.17], [1.502, 2.378, 6.545], [8.264, 1.595, 1.279], [5.351, 10.365, 8.752], [10.408, 0.606, 5.942], [5.058, 5.414, 3.101], [3.549, 10.187, 3.178], [4.28, 7.795, 1.825], [3.473, 3.905, 7.318], [10.507, 1.595, 8.97], [10.635, 1.677, 0.665], [6.32, 5.028, 0.526], [0.419, 5.006, 6.41], [2.752, 9.111, 7.543], [2.207, 6.202, 1.644], [4.429, 5.984, 6.004], [2.35, 2.988, 9.945], [6.206, 4.913, 8.388], [5.192, 7.578, 8.461], [8.482, 5.331, 6.874], [2.771, 7.801, 4.634], [3.803, 9.152, 10.549], [9.597, 6.573, 9.044], [5.085, 3.547, 5.141], [0.809, 0.395, 3.129], [1.353, 7.939, 10.16], [6.523, 9.83, 2.146], [0.802, 5.27, 9.771], [5.146, 9.166, 5.763], [4.353, 1.119, 6.701], [2.361, 0.688, 8.713], [4.777, 2.255, 8.994], [6.638, 2.954, 6.825], [5.749, 1.013, 4.216], [0.336, 4.239, 1.212], [6.134, 3.077, 2.737], [6.593, 7.7, 10.569], [7.867, 9.907, 10.423], [7.763, 4.427, 4.325], [9.518, 7.172, 0.709], [7.948, 7.547, 5.572], [2.986, 1.975, 3.907], [10.643, 10.297, 10.281], [10.055, 6.196, 4.075]], "Sn": [[6.116, 1.176, 7.827], [9.861, 2.838, 2.068], [2.146, 4.644, 0.342], [9.615, 4.643, 5.218], [1.095, 1.55, 4.725], [5.505, 6.081, 9.907], [4.005, 7.746, 6.821], [8.797, 7.242, 7.364], [4.02, 2.087, 10.814], [0.787, 6.864, 8.577], [7.726, 8.512, 1.217], [9.03, 0.824, 10.316], [6.978, 5.121, 2.43], [9.795, 5.309, 0.02], [8.02, 3.761, 8.13], [4.18, 3.573, 3.383], [10.802, 8.745, 0.656], [9.166, 7.961, 3.948], [2.35, 5.036, 6.095], [1.676, 9.33, 3.684], [6.724, 1.022, 2.421], [3.468, 6.609, 3.191], [4.197, 0.082, 4.992]], "Zn": [[4.65, 9.709, 1.478], [2.518, 0.889, 2.292], [0.911, 9.472, 6.501]]}}, "structure_relaxed_by_dft": {"cubic_cell_side_angstrom": 10.788, "positions_angstrom": {"Ga": [[2.923, 7.621, 0.47], [5.224, 4.434, 6.788], [3.11, 2.143, 7.765], [7.015, 9.193, 5.909], [10.614, 2.002, 7.246], [3.439, 9.985, 8.964], [6.751, 2.831, 4.719], [8.688, 0.517, 5.198], [1.146, 1.243, 10.134], [6.465, 8.977, 9.216]], "O": [[10.6, 8.124, 7.322], [2.155, 10.585, 5.365], [8.192, 1.746, 3.908], [0.064, 8.814, 4.684], [8.158, 9.711, 4.457], [1.594, 8.749, 1.782], [2.597, 0.731, 0.448], [7.569, 8.748, 7.749], [3.529, 5.968, 10.247], [2.369, 6.523, 7.411], [9.241, 2.97, 6.559], [2.636, 4.839, 4.117], [7.305, 0.254, 6.463], [3.474, 3.446, 1.458], [5.176, 0.952, 1.099], [7.705, 1.713, 8.935], [10.627, 3.055, 3.98], [8.717, 4.449, 1.709], [8.905, 3.853, 9.814], [7.55, 7.095, 2.694], [9.418, 9.161, 2.157], [1.51, 2.428, 6.521], [8.231, 1.61, 1.242], [5.33, 10.348, 8.718], [10.408, 0.591, 5.947], [5.049, 5.401, 3.114], [3.535, 10.176, 3.164], [4.28, 7.77, 1.841], [3.476, 3.919, 7.332], [10.476, 1.638, 8.966], [10.629, 1.629, 0.705], [6.284, 4.998, 0.526], [0.391, 5.024, 6.433], [2.731, 9.088, 7.509], [2.192, 6.181, 1.659], [4.438, 5.979, 5.959], [2.345, 2.979, 9.918], [6.205, 4.896, 8.378], [5.181, 7.553, 8.42], [8.45, 5.314, 6.86], [2.781, 7.798, 4.639], [3.811, 9.117, 10.517], [9.54, 6.54, 9.034], [5.046, 3.516, 5.138], [0.787, 0.407, 3.128], [1.344, 7.913, 10.122], [6.51, 9.803, 2.152], [0.789, 5.245, 9.75], [5.131, 9.153, 5.737], [4.343, 1.13, 6.678], [2.33, 0.682, 8.666], [4.773, 2.256, 8.971], [6.63, 2.947, 6.794], [5.772, 1.003, 4.215], [0.337, 4.204, 1.225], [6.113, 3.066, 2.728], [6.586, 7.665, 10.541], [7.835, 9.893, 10.403], [7.735, 4.418, 4.321], [9.503, 7.151, 0.72], [7.927, 7.515, 5.546], [2.983, 1.965, 3.9], [10.606, 10.263, 10.21], [10.043, 6.168, 4.05]], "Sn": [[6.106, 1.179, 7.8], [9.833, 2.811, 2.084], [2.131, 4.629, 0.349], [9.584, 4.634, 5.206], [1.101, 1.559, 4.721], [5.487, 6.066, 9.879], [3.984, 7.727, 6.781], [8.759, 7.222, 7.35], [4.03, 2.1, 0.003], [0.768, 6.829, 8.543], [7.705, 8.49, 1.215], [9.009, 0.826, 10.284], [6.956, 5.099, 2.43], [9.764, 5.283, 0.032], [8.008, 3.747, 8.107], [4.165, 3.565, 3.379], [10.776, 8.732, 0.637], [9.152, 7.935, 3.928], [2.324, 4.998, 6.1], [1.674, 9.315, 3.681], [6.722, 1.02, 2.407], [3.462, 6.59, 3.202], [4.193, 0.092, 4.971]], "Zn": [[4.636, 9.694, 1.474], [2.483, 0.901, 2.267], [0.898, 9.471, 6.502]]}}, "run_times": ["melt and quench on the learned potential PET-MAD-S 1.6, 3 runs (100 to 103 atoms): 2,400 to 3,637 s each on 16 vCPUs (AMD EPYC, Intel Xeon).", "r²SCAN response to a field in our DFT code, 4 runs (100 to 103 atoms): 27 to 32 s each on one H100."]}